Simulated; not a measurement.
{"formula": "ZnO", "space_group": "I4/m", "property": "band gap", "method": {"name": "HSE06, without phonons or spin–orbit coupling, but for the values that name the coupling", "program": "dft", "known_error": "In our tests on 31 oxides and halides of Zn, Cd, Ga, In, Ge, Sn or Sb, HSE06's gap was nearly always narrower than the measured one, by 0.55 eV on average."}, "caution": "The crystal's structure or ground state is in some doubt; see the notes after the results.", "values": {"band_gap_eV": 2.81, "gap_type": "direct", "valence_top_at": "Γ", "conduction_bottom_at": "Γ", "least_direct_gap_eV": 2.81, "band_gap_with_spin_orbit_eV": 2.81}, "measured": ["Measured on ZnO (phase not stated): band gap 3.37 eV (direct, bulk, approximate).", "Measured on ZnO (P63mc): band gap 3.2 eV (300 K).", "Measured on ZnO (P63mc): band gap 3.37 eV (300 K).", "Measured on ZnO (P63mc): band gap 3.2 eV (bulk).", "Measured on ZnO (hexagonal, P63mc): band gap 3.35 eV."], "structure": {"cell": {"a": 8.197, "c": 3.338}, "sites": [["Zn", "8h", 0.1158, 0.2912, 0], ["O", "8h", 0.1156, 0.7121, 0]], "relaxed_in": "r²SCAN", "starting_structure": "a calculated one from the Alexandria database"}, "ground_state": {"method": "r²SCAN", "program": "dft", "energy_above_hull_meV_per_atom": 116, "band_gap_eV": 1.51, "magnetic_order": "none"}, "notes_on_the_results": {"notes": ["Spin–orbit coupling doesn't change the gap in r²SCAN on this structure, and so is taken not to change HSE06's.", "The remaining notes are on the crystal's structure and ground state.", "The crystal lies 116 meV per atom above another structure of this formula, a measured one (COD 2300450) in space group P6_3mc."]}, "run_times": {"this_property": ["HSE06 single point with band energies (8 atoms, 81 k-points, bands at 2 k-points): 9 s on 16 vCPUs (Intel Xeon).", "r²SCAN+SOC single point with band energies (8 atoms, 81 k-points, with a search for the band edges over many further k-points): 7 s on 16 vCPUs (Intel Xeon).", "Together these used 4.3 vCPU-minutes.", "Of these, the runs added for a study of the band edges with spin–orbit coupling (methods run: r²SCAN+SOC) used 1.9 vCPU-minutes.", "A calculation may also rest on runs that weren't added for it."]}}